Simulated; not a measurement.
{"formula": "BaPdTe", "space_group": "P6_3/mmc", "property": "surface energy and band edges", "of": {"face": "(1 0 -1 2)", "termination": "PdTe, with 2 Ba at 0.50 Å beneath it as cut"}, "method": {"name": "r²SCAN+rVV10 on a slab, with HSE06 for the band edges that are marked so", "program": "dft", "known_error": "In our tests on ten faces, ionisation energies were on average 0.4 eV off in HSE06 and 0.8 in r²SCAN, and up to 1.1 and 1.7 too low (MgO), and seven faces' affinities 0.3 and 0.4 eV off on average, and up to 0.9 and 1.2; the surface energy is untested."}, "notes": ["The slab is bare and stoichiometric. A learned potential (PET-OMat) chose its cut and starting positions, from which r²SCAN+rVV10 relaxed it, with its middle held. A reconstruction may have been missed.", "The values leave out spin–orbit coupling.", "The remaining notes are on the crystal's structure and ground state.", "Without spin–orbit coupling, a narrow gap in r²SCAN+rVV10 of a compound of Sb, Te, Hg or Tl can be too wide as well as too narrow."], "caution": "Some of these results are doubtful; see the notes after them.", "structure": {"cell": {"a": 4.705, "c": 9.022}, "sites": [["Ba", "2a", 0, 0, 0], ["Pd", "2c", "1/3", "2/3", 0.25], ["Te", "2d", "1/3", "2/3", 0.75]], "relaxed_in": "r²SCAN+rVV10", "starting_structure": "a calculated one from the Alexandria database", "slab": {"atoms": 42, "thickness_A": 21.2, "surface_cell": {"a": 4.71, "b": 12.16, "gamma": 90.0}}}, "values": {"surface_energy_J_per_m2": 0.69, "ionisation_energy_eV": 2.92, "electron_affinity_eV": 2.66, "ionisation_energy_hse06_eV": 3.08, "electron_affinity_hse06_eV": 2.43, "gap_at_face_eV": 0.26, "tensile_surface_stress_averaged_over_directions_N_per_m": 0.1, "outer_atoms_move_out_from_slab_middle_A": {"Pd": -0.43, "Te": -0.01}}, "ground_state": {"method": "r²SCAN+rVV10", "program": "dft", "energy_above_hull_meV_per_atom": 48, "magnetic_order": "none"}, "notes_on_the_results": {"notes": ["Those differ slightly, which adds to the error of any difference between the runs, and can by itself fail a check.", "The cut breaks 10.5 Ba–Te (3.53 Å) and 3.5 Pd–Te (2.72 Å) bonds per nm², besides 10.5 Ba–Pd (3.53 Å) contacts, for the two new faces together."]}, "run_times": {"this_property": ["The learned potential PET-OMat, first guess at the structure, which DFT may not use (6 atoms): 7 s on 4 vCPUs (Intel Xeon).", "The learned potential PET-OMat, screening and relaxations of candidate slabs, 3 runs (at most 128 atoms): from 17 s (1 face) to 3.0 min (13 faces) on 16 vCPUs, summing to 4.0 min.", "r²SCAN+rVV10 relaxation in a fixed cell, 7 runs (cell with vacuum): from 25 s (24 atoms, 15 k-points, 5 steps) to 2.0 min (48 atoms, 9 k-points, 6 steps) on 16 vCPUs, summing to 6.8 min.", "r²SCAN+rVV10 single point, 7 runs: from 21 s (12 atoms, 672 k-points) to 67 s (42 atoms, 18 k-points, cell with vacuum) on 16 vCPUs, summing to 4.6 min.", "r²SCAN+rVV10 single point, 2 runs: 21 s (6 atoms, 216 k-points) and 47 s (12 atoms, 90 k-points) on 4 vCPUs (Intel Xeon).", "r²SCAN+rVV10 single point with band energies, 2 runs (cell with vacuum): 52 s (42 atoms, 18 k-points, bands at 18 k-points) and 1.9 min (72 atoms, 9 k-points, bands at 14 k-points) on 16 vCPUs (AMD EPYC).", "r²SCAN+rVV10 single point with band energies, 2 runs (6 atoms, bands at 1 k-point): 8 s (108 k-points) and 10 s (144 k-points) on 4 vCPUs (Intel Xeon).", "HSE06 single point, 4 runs: from 11 s (6 atoms, 108 k-points) to 5.0 min (48 atoms, 4 k-points, cell with vacuum) on 16 vCPUs, summing to 7.2 min.", "HSE06 single point with band energies (6 atoms, 108 k-points, bands at 3 k-points): 22 s on 16 vCPUs (AMD EPYC).", "r²SCAN+rVV10 single point, 3 runs (cell with vacuum): from 74 s (24 atoms, 15 k-points) to 4.6 min (36 atoms, 84 k-points) on 16 vCPUs, summing to 7.2 min.", "HSE06 single point (24 atoms, 15 k-points, cell with vacuum): 21 min on 16 vCPUs (Intel Xeon).", "Together these used 15 vCPU-hours.", "These runs were for 3 cuts of its faces together."]}}